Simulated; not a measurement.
{"formula": "RhGe4", "space_group": "P3_121", "property": "electric field gradients and quadrupole couplings", "method": {"name": "r²SCAN", "program": "dft", "known_error": "In our tests on 74 crystals, 83 quadrupole couplings of various elements lay typically 10% from the measured ones, and within 25% four times in five, though small ones can be far off."}, "notes": ["The gradients are for atoms at rest. Vzz is the tensor's principal value of largest size. A coupling is the size of eQVzz/h, for the isotope's tabulated quadrupole moment Q (Stone, IAEA, INDC(NDS)-0833, 2021). A site's number counts its element's sites in the structure's order."], "caution": "Some of these results are doubtful; see the notes after them.", "values": {"sites": {"Rh": {"Vzz_1e21_V_per_m2": 1.87, "asymmetry": 0.83}, "Ge1": {"Vzz_1e21_V_per_m2": -4.0, "asymmetry": 0.88, "Vzz_axis": "at 34° to its shortest bond (to Rh)", "isotope": "73Ge", "quadrupole_coupling_size_MHz": 18.9, "highest_NQR_line_MHz": 2.95}, "Ge2": {"Vzz_1e21_V_per_m2": -4.38, "asymmetry": 0.72, "Vzz_axis": "at 35° to its shortest bond (to Rh)", "isotope": "73Ge", "quadrupole_coupling_size_MHz": 20.8, "highest_NQR_line_MHz": 3.31}, "Ge3": {"Vzz_1e21_V_per_m2": 13.1, "asymmetry": 0.26, "Vzz_axis": "at 87° to its shortest bond (to Rh)", "isotope": "73Ge", "quadrupole_coupling_size_MHz": 61.9, "highest_NQR_line_MHz": 10.3}}}, "structure": {"cell": {"a": 6.214, "c": 7.831}, "sites": [["Rh", "3a", 0.3176, 0, "1/3"], ["Ge", "3b", 0.0708, 0, "5/6"], ["Ge", "3b", 0.613, 0, "5/6"], ["Ge", "6c", 0.2223, 0.483, 0.9478]], "relaxed_in": "r²SCAN", "starting_structure": "a calculated one from the Materials Project"}, "ground_state": {"method": "r²SCAN", "program": "dft", "energy_above_hull_meV_per_atom": 96, "magnetic_order": "none"}, "notes_on_the_results": {"notes": ["By Löwdin's projections, Ge1's p orbital along the axis of Vzz holds 0.88 electrons, and the two across it 0.81 each on average; Ge2's p orbital along the axis of Vzz holds 0.93 electrons, and the two across it 0.82 each on average; Ge3's p orbital along the axis of Vzz holds 0.71 electrons, and the two across it 0.90 each on average. These counts move charge from anions to cations, so they compare only between sites with like neighbours, and to about 0.03 electron. In our tests an imbalance of under 0.2 electron followed the gradient poorly.", "At Rh, a coarser mesh of k-points may change the gradient by up to a quarter, or by 0.04 × 10²¹ V/m² where it is small.", "Where the asymmetry is near 1, Vzz's sign and axis say little."]}, "run_times": {"this_property": ["r²SCAN single point with electric field gradients, 2 runs (15 atoms): 15 s (448 k-points) and 22 s (800 k-points) on 16 vCPUs (AMD EPYC).", "r²SCAN single point (15 atoms, 448 k-points): 22 s on 16 vCPUs (AMD EPYC).", "Together these used 16 vCPU-minutes."]}}